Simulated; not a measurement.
{"material": "amorphous Si₀.₆Ca₀.₄O₁.₁₆N₀.₂₉ on SiGe", "family": "amorphous insulators on silicon, germanium and other cubic channels", "design": {"channel": "SiGe", "host": "Si", "guest": "Ca", "share": 0.4, "nitrogen": 0.2}, "what": "one cell of amorphous Si₀.₆Ca₀.₄O₁.₁₆N₀.₂₉", "formula": "Ca19N14O56Si29", "method": "Quenched from the melt with the learned potential PET-MAD, which also gave the vibrations, and relaxed with its cell in r²SCAN (our DFT code). The gap with vibrations is from one snapshot, so its difference from the gap at rest is noisy. A gap is at Γ. It passes over one filled level for every 20 anions, and up to as many empty ones that are spread over fewer than ten atoms. The optical permittivity is from r²SCAN in VASP.", "check_against_measurements": {"summary": "This method failed its check, against internal photoemission from one group on 12 channels and photoemission from seven groups on silicon. Between channels, a change in the insulator's conduction edge over the channel's valence edge was 0.68 eV off (root mean square), where 0.5 was allowed and predicting no change gives 0.70. A change of insulator was 0.69 eV off for electrons, against 0.64, and 0.87 for holes, against 0.92. Without silica, both were about twice as far off as predicting no change. Against internal photoemission, the conduction edges of insulators other than silica lay 0.5 eV too low on silicon, on average, and 0.5 eV too high on germanium. Barriers for holes were 0.7 eV too high on average, and Al₂O₃'s and HfO₂'s on silicon 0.9 to 2.3 eV too high. Nine of the alloy channels weren't compared, SiGe among them. The channel's gap, which the barrier for electrons subtracts, is unchecked, as are the density, the permittivity and the bonds.", "properties": {}}, "caveats": ["By our own rule, a cell is partly crystallised if its cations' strongest Bragg peak is over half a perfect crystal's. Glassy ones have 0.15 to 0.4 of it, and some lie between.", "The hybrid's gaps of these glasses can miss those of real films by about 2 eV either way. Silica's is 9.9 eV against a measured 8.9 (Afanas'ev and Stesmans, 2000)."], "quench_ps": 14.1, "partly_crystallised": false, "density_g_cm3": 2.649, "optical_permittivity_zz": 2.763, "gap_ev": {"r2scan": 3.992, "hse06": 4.945, "dielectric_dependent_pbe0": 6.662, "dielectric_dependent_pbe0_with_vibrations": 6.389}, "cations": {"Ca": {"anions_around": 5.526, "median_bond_angstrom": 2.436}, "Si": {"anions_around": 4.034, "median_bond_angstrom": 1.657}}, "largest_force_left_ev_angstrom": 0.025, "structure_from_learned_potential": {"lattice_angstrom": [[11.89, 0.0, 0.0], [0.0, 11.89, 0.0], [0.0, 0.0, 11.89]], "sites_fractional": [["Ca", 0.7677, 0.3867, 0.9452], ["O", 0.0156, 0.8367, 0.3095], ["Ca", 0.0788, 0.3418, 0.9203], ["O", 0.634, 0.3125, 0.4949], ["O", 0.6559, 0.3052, 0.2624], ["O", 0.1478, 0.525, 0.2859], ["O", 0.258, 0.6376, 0.0116], ["Si", 0.9985, 0.2338, 0.2119], ["O", 0.1927, 0.4993, 0.6198], ["Ca", 0.0989, 0.7222, 0.089], ["N", 0.3343, 0.1409, 0.7715], ["Si", 0.3812, 0.295, 0.276], ["N", 0.7041, 0.1775, 0.925], ["N", 0.6617, 0.7861, 0.887], ["Si", 0.6868, 0.8451, 0.1728], ["O", 0.8672, 0.1506, 0.5115], ["O", 0.1145, 0.2287, 0.4913], ["O", 0.4431, 0.7654, 0.8428], ["O", 0.0898, 0.1575, 0.2787], ["O", 0.8804, 0.8146, 0.7205], ["O", 0.1317, 0.9023, 0.4895], ["O", 0.2667, 0.0672, 0.9846], ["O", 0.1282, 0.6901, 0.4234], ["O", 0.5556, 0.598, 0.7375], ["O", 0.5377, 0.615, 0.9737], ["Ca", 0.003, 0.2184, 0.6539], ["Si", 0.4953, 0.3507, 0.5015], ["O", 0.0208, 0.3653, 0.2478], ["Ca", 0.0783, 0.8107, 0.7838], ["Si", 0.0891, 0.5159, 0.7086], ["Si", 0.545, 0.866, 0.905], ["Si", 0.327, 0.1679, 0.9159], ["Si", 0.5782, 0.1358, 0.879], ["O", 0.5517, 0.2179, 0.7681], ["O", 0.3116, 0.5817, 0.4], ["O", 0.2709, 0.2876, 0.9376], ["Si", 0.7912, 0.3428, 0.2512], ["Si", 0.6676, 0.6731, 0.9749], ["O", 0.3563, 0.8863, 0.4575], ["O", 0.8914, 0.0506, 0.9276], ["O", 0.9491, 0.7896, 0.5208], ["Ca", 0.8629, 0.9632, 0.6001], ["Ca", 0.8446, 0.8697, 0.9258], ["O", 0.4658, 0.1595, 0.9587], ["Si", 0.8256, 0.1237, 0.3845], ["O", 0.6916, 0.6488, 0.34], ["N", 0.419, 0.3127, 0.6095], ["N", 0.0188, 0.6363, 0.6855], ["Si", 0.2356, 0.0463, 0.7229], ["O", 0.6653, 0.9577, 0.6162], ["Ca", 0.4101, 0.7201, 0.1177], ["N", 0.5805, 0.8454, 0.2674], ["O", 0.948, 0.9846, 0.1543], ["Ca", 0.8046, 0.1068, 0.0939], ["Ca", 0.6591, 0.7435, 0.6764], ["Si", 0.6188, 0.2385, 0.3724], ["Si", 0.4273, 0.5248, 0.3422], ["Si", 0.9123, 0.9129, 0.2598], ["Ca", 0.1553, 0.4186, 0.458], ["N", 0.5414, 0.7539, 0.4802], ["O", 0.7595, 0.5772, 0.9634], ["Si", 0.2496, 0.9702, 0.4789], ["Si", 0.0547, 0.8019, 0.4358], ["Ca", 0.3269, 0.4303, 0.0454], ["O", 0.2633, 0.2841, 0.3505], ["O", 0.2437, 0.7242, 0.2277], ["O", 0.3965, 0.1971, 0.1894], ["O", 0.7027, 0.9491, 0.0891], ["N", 0.4002, 0.4293, 0.2404], ["O", 0.8136, 0.8224, 0.2312], ["O", 0.2483, 0.0626, 0.3797], ["N", 0.8637, 0.2127, 0.2734], ["O", 0.1399, 0.5305, 0.8445], ["N", 0.4955, 0.4826, 0.4601], ["O", 0.4825, 0.6379, 0.2813], ["O", 0.9867, 0.5784, 0.1504], ["O", 0.2437, 0.7202, 0.8048], ["Si", 0.8323, 0.1528, 0.858], ["Si", 0.4375, 0.1982, 0.6873], ["N", 0.68, 0.1161, 0.3919], ["Si", 0.2116, 0.6404, 0.3265], ["Si", 0.547, 0.9782, 0.6851], ["Si", 0.2519, 0.604, 0.8792], ["O", 0.6782, 0.7215, 0.1046], ["O", 0.3365, 0.7227, 0.6194], ["Si", 0.1755, 0.1804, 0.3818], ["Si", 0.344, 0.8026, 0.7418], ["O", 0.032, 0.8403, 0.9598], ["O", 0.478, 0.8779, 0.0218], ["O", 0.0292, 0.3935, 0.7187], ["O", 0.2592, 0.9132, 0.7607], ["O", 0.8698, 0.9927, 0.3659], ["O", 0.8322, 0.115, 0.7256], ["O", 0.0011, 0.2084, 0.0806], ["O", 0.901, 0.2709, 0.8671], ["O", 0.7962, 0.6432, 0.597], ["Ca", 0.4145, 0.0379, 0.1043], ["Ca", 0.5667, 0.9604, 0.4245], ["O", 0.2641, 0.0449, 0.5893], ["N", 0.3686, 0.5331, 0.8448], ["Si", 0.4805, 0.6159, 0.8465], ["N", 0.5591, 0.9943, 0.8293], ["Ca", 0.3766, 0.5214, 0.6383], ["O", 0.8038, 0.3845, 0.1242], ["Ca", 0.0675, 0.0318, 0.0062], ["Ca", 0.7098, 0.5245, 0.4734], ["Si", 0.9107, 0.7047, 0.6353], ["Ca", 0.8026, 0.5856, 0.1932], ["N", 0.4588, 0.8719, 0.6629], ["O", 0.8118, 0.4421, 0.3391], ["O", 0.5008, 0.0919, 0.6143], ["O", 0.4778, 0.2565, 0.3849], ["Ca", 0.6966, 0.1696, 0.6102], ["Si", 0.07, 0.4762, 0.1811], ["O", 0.1068, 0.0739, 0.7506], ["Si", 0.5787, 0.7225, 0.3448], ["Si", 0.4264, 0.7981, 0.5432], ["O", 0.1418, 0.4332, 0.0768]]}, "structure_after_r2scan": {"lattice_angstrom": [[11.965, -0.03, 0.168], [-0.03, 11.773, -0.025], [0.168, -0.025, 11.875]], "sites_fractional": [["Ca", 0.7682, 0.3848, 0.9463], ["O", 0.0185, 0.8376, 0.3098], ["Ca", 0.0789, 0.3392, 0.9209], ["O", 0.6325, 0.3167, 0.4948], ["O", 0.6614, 0.3071, 0.2617], ["O", 0.1556, 0.5242, 0.2819], ["O", 0.2483, 0.6455, 0.0153], ["Si", 0.003, 0.2343, 0.2096], ["O", 0.1939, 0.5003, 0.6218], ["Ca", 0.096, 0.7368, 0.0953], ["N", 0.3377, 0.1378, 0.773], ["Si", 0.3836, 0.2975, 0.2776], ["N", 0.7016, 0.1772, 0.9257], ["N", 0.6569, 0.7849, 0.8846], ["Si", 0.6962, 0.8404, 0.1697], ["O", 0.8676, 0.1475, 0.5082], ["O", 0.111, 0.2288, 0.4905], ["O", 0.4378, 0.7666, 0.847], ["O", 0.0947, 0.1601, 0.2752], ["O", 0.8773, 0.8137, 0.7206], ["O", 0.1311, 0.899, 0.4917], ["O", 0.2657, 0.0623, 0.9854], ["O", 0.1227, 0.6852, 0.4228], ["O", 0.5469, 0.5981, 0.7378], ["O", 0.5335, 0.6152, 0.9757], ["Ca", 0.0023, 0.2165, 0.6564], ["Si", 0.4941, 0.3532, 0.5018], ["O", 0.0225, 0.3675, 0.246], ["Ca", 0.0766, 0.8067, 0.7813], ["Si", 0.088, 0.5163, 0.7101], ["Si", 0.5424, 0.8663, 0.9059], ["Si", 0.3271, 0.1647, 0.9171], ["Si", 0.5768, 0.1365, 0.8802], ["O", 0.5524, 0.2189, 0.7691], ["O", 0.3113, 0.5866, 0.4], ["O", 0.2695, 0.2844, 0.9382], ["Si", 0.7968, 0.344, 0.2508], ["Si", 0.6646, 0.6703, 0.9707], ["O", 0.3559, 0.8874, 0.4602], ["O", 0.8887, 0.0489, 0.9238], ["O", 0.9452, 0.7874, 0.5195], ["Ca", 0.8586, 0.9612, 0.5983], ["Ca", 0.8415, 0.8663, 0.9259], ["O", 0.4629, 0.1594, 0.9608], ["Si", 0.826, 0.1227, 0.3817], ["O", 0.6916, 0.6461, 0.3387], ["N", 0.4201, 0.3137, 0.6125], ["N", 0.0157, 0.6351, 0.6848], ["Si", 0.2358, 0.0477, 0.7262], ["O", 0.6647, 0.9559, 0.6147], ["Ca", 0.4058, 0.7187, 0.1178], ["N", 0.5928, 0.847, 0.2681], ["O", 0.9557, 0.9833, 0.152], ["Ca", 0.8108, 0.1062, 0.0929], ["Ca", 0.6556, 0.7422, 0.6766], ["Si", 0.6209, 0.2416, 0.3723], ["Si", 0.4276, 0.5287, 0.3427], ["Si", 0.9159, 0.91, 0.2564], ["Ca", 0.1531, 0.4219, 0.4603], ["N", 0.542, 0.7559, 0.4792], ["O", 0.7536, 0.5733, 0.9487], ["Si", 0.2478, 0.9701, 0.4804], ["Si", 0.0532, 0.8003, 0.4359], ["Ca", 0.329, 0.4246, 0.0453], ["O", 0.2661, 0.2846, 0.3543], ["O", 0.2454, 0.7322, 0.2319], ["O", 0.3973, 0.1999, 0.1886], ["O", 0.7172, 0.9428, 0.084], ["N", 0.4024, 0.4323, 0.241], ["O", 0.8233, 0.8135, 0.2236], ["O", 0.2453, 0.0608, 0.3793], ["N", 0.8674, 0.2123, 0.271], ["O", 0.1349, 0.5311, 0.8458], ["N", 0.4925, 0.4859, 0.46], ["O", 0.484, 0.6424, 0.2803], ["O", 0.9938, 0.5833, 0.1544], ["O", 0.2413, 0.7185, 0.8051], ["Si", 0.8292, 0.1512, 0.8564], ["Si", 0.4405, 0.1987, 0.6891], ["N", 0.6816, 0.1191, 0.3931], ["Si", 0.2129, 0.642, 0.3264], ["Si", 0.5464, 0.978, 0.6855], ["Si", 0.245, 0.6047, 0.8847], ["O", 0.6845, 0.7164, 0.1003], ["O", 0.3363, 0.7217, 0.6206], ["Si", 0.1751, 0.1811, 0.3807], ["Si", 0.3421, 0.8021, 0.7434], ["O", 0.0285, 0.8395, 0.9558], ["O", 0.4788, 0.8796, 0.0262], ["O", 0.0286, 0.3924, 0.7171], ["O", 0.2564, 0.913, 0.7608], ["O", 0.8641, 0.9888, 0.3605], ["O", 0.8294, 0.1146, 0.7234], ["O", 0.0055, 0.2086, 0.0777], ["O", 0.9, 0.2689, 0.866], ["O", 0.7941, 0.6398, 0.5995], ["Ca", 0.4036, 0.0362, 0.1084], ["Ca", 0.5723, 0.9599, 0.4251], ["O", 0.2581, 0.0472, 0.5905], ["N", 0.3628, 0.5325, 0.8542], ["Si", 0.4742, 0.6164, 0.8506], ["N", 0.5572, 0.9945, 0.8294], ["Ca", 0.3749, 0.5198, 0.6442], ["O", 0.8115, 0.3891, 0.1243], ["Ca", 0.0665, 0.0325, 0.9917], ["Ca", 0.7068, 0.5249, 0.4736], ["Si", 0.9079, 0.7022, 0.6363], ["Ca", 0.8091, 0.588, 0.196], ["N", 0.4575, 0.8714, 0.6646], ["O", 0.8149, 0.442, 0.3417], ["O", 0.5037, 0.0924, 0.614], ["O", 0.48, 0.2585, 0.3841], ["Ca", 0.698, 0.1716, 0.6079], ["Si", 0.0753, 0.4786, 0.1795], ["O", 0.1098, 0.0795, 0.763], ["Si", 0.5814, 0.7233, 0.3435], ["Si", 0.4262, 0.7984, 0.5437], ["O", 0.1449, 0.4326, 0.0732]]}, "run_times": ["r²SCAN and HSE06 on the channel's crystal in our DFT code (8 atoms): 40 s on 16 vCPUs (AMD EPYC).", "melt, quench and vibrations of the glass with PET-MAD, 6 runs (118 atoms): 1,782 to 1,885 s each on 4 vCPUs (AMD EPYC).", "r²SCAN relaxation of the glass in our DFT code, 6 runs (118 atoms): 143 to 249 s each on 16 vCPUs (AMD EPYC, Intel Xeon).", "levels of the glass in our DFT code, once with HSE06 and twice with dielectric-dependent PBE0, 6 runs (118 atoms): 214 to 504 s each on 16 vCPUs (AMD EPYC, Intel Xeon).", "melt and quench of the insulator on the channel with PET-MAD, 10 runs (238 atoms): 566 to 3,839 s each on 16 vCPUs (AMD EPYC, Intel Xeon).", "r²SCAN relaxation of the stack in our DFT code, 10 runs (238 atoms): 177 to 350 s each on 16 vCPUs (AMD EPYC, Intel Xeon)."]}